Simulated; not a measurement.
{"material": "amorphous Hf₀.₉Zr₀.₁O₂ on 4H-SiC", "family": "amorphous insulators on GaN and silicon carbide", "design": {"channel": "4H-SiC", "host": "Hf", "guest": "Zr", "share": 0.1, "nitrogen": 0}, "what": "one periodic stack of amorphous Hf₀.₉Zr₀.₁O₂ and 4H-SiC(0001), with two interfaces", "formula": "Hf28Zr3C120H24O74Si120", "method": "Quenched from the melt with the learned potential PET-MAD, and partly relaxed in r²SCAN with the channel's inner planes held. The barriers use this stack's line-up, HSE06 edges for the channel, and dielectric-dependent PBE0 edges for the vibrating glass. The channel is two mirrored halves, whose backs are capped with hydrogen and face each other across a gap.", "check_against_measurements": {"summary": "Barriers for holes were compared with 18 photoemission values from three groups, mostly of simple oxides on GaN. A change of insulator within one group's values was 0.63 eV off, against 1.03 eV for predicting no change, but among the metal oxides alone it was hardly better than predicting no change. Barriers for electrons failed the same check (1.6 eV off, no better than no change), and oxynitrides, the interface's own dipole and the other properties are unchecked.", "properties": {"barrier for holes": {"bar": "missed, with an error in a change of 0.63 eV, where 0.5 was allowed and predicting no change gives 1.03", "least_change_taken_as_resolved": "0.65 eV"}}, "failed": {"barrier for electrons": "an error in a change of 1.63 eV, against a bar of 0.50 and 1.60 for predicting no change"}}, "known_limit": "Against 12 measured cases on GaN and SiC, ten of this method's conduction edges were within about 0.8 eV, as often high as low. MgO's was about 3 eV too low, and that of an oxide of Al and Ti 1.5 eV too high. So a change in the barrier for electrons between insulators was no better than predicting none.", "caveats": ["By our own rule, a cell is partly crystallised if its cations' strongest Bragg peak is over half a perfect crystal's. Glassy ones have 0.15 to 0.4 of it, and some lie between.", "The hybrid's gaps of these glasses can miss those of real films by about 2 eV either way. Silica's is 9.9 eV against a measured 8.9 (Afanas'ev and Stesmans, 2000), and MgO's barriers on GaN are 2.3 eV for holes and 0.1 for electrons, against a measured 1.2 and 2.8 (Supardan and colleagues, 2019)."], "against_photoemission": "This very pair wasn't compared. In the check's HfO₂ on 4H-SiC, the insulator's conduction edge over the channel's valence edge is 0.23 eV above one group's measured value, and the barrier for holes is 0.57 eV above one group's measured value. This design may miss by another amount.", "quench_ps": 13.8, "partly_crystallised": false, "strongest_bragg_peak_of_the_cations": 0.32, "barriers_ev": {"electrons": 0.857, "holes": 2.131}, "r2scan_gap_at_one_k_point_ev": 2.883, "largest_force_left_ev_angstrom": 0.085, "structure_from_learned_potential": {"lattice_angstrom": [[9.228, 5.328, 0.0], [-9.228, 5.328, 0.0], [0.0, 0.0, 43.929]], "sites_fractional": [["Si", 0.9992, 0.5018, 0.6248], ["Si", 0.1666, 0.8367, 0.625], ["Si", 0.9964, 0.9992, 0.6232], ["Si", 0.162, 0.3322, 0.6233], ["Si", 0.3288, 0.6682, 0.6233], ["Si", 0.332, 0.1684, 0.6241], ["Si", 0.4983, 0.5001, 0.6232], ["Si", 0.6639, 0.8341, 0.6229], ["Si", 0.496, 0.9999, 0.6257], ["Si", 0.6667, 0.3398, 0.6261], ["Si", 0.8311, 0.667, 0.6235], ["Si", 0.8307, 0.1647, 0.6243], ["C", 0.1642, 0.6694, 0.6098], ["C", 0.3317, 0.0015, 0.6102], ["C", 0.1639, 0.1662, 0.6095], ["C", 0.3308, 0.5006, 0.6098], ["C", 0.4967, 0.8346, 0.6096], ["C", 0.4992, 0.3345, 0.6098], ["C", 0.6647, 0.6663, 0.6093], ["C", 0.8313, 0.9994, 0.6089], ["C", 0.664, 0.1687, 0.6118], ["C", 0.8331, 0.5016, 0.61], ["C", 0.9989, 0.8336, 0.61], ["C", 0.9969, 0.3339, 0.6098], ["Si", 0.1661, 0.6674, 0.5667], ["Si", 0.3331, 0.0001, 0.567], ["Si", 0.1661, 0.1665, 0.5665], ["Si", 0.3329, 0.5001, 0.5665], ["Si", 0.4992, 0.8339, 0.5667], ["Si", 0.5002, 0.3334, 0.5668], ["Si", 0.6663, 0.6663, 0.5664], ["Si", 0.8331, 1.0, 0.5663], ["Si", 0.6659, 0.1672, 0.5676], ["Si", 0.8332, 0.5, 0.5669], ["Si", 0.0, 0.8332, 0.5667], ["Si", 0.9993, 0.3334, 0.5668], ["C", 0.1667, 0.5, 0.5523], ["C", 0.3333, 0.8333, 0.5523], ["C", 0.1667, 1.0, 0.5523], ["C", 0.3333, 0.3333, 0.5523], ["C", 0.5, 0.6667, 0.5523], ["C", 0.5, 0.1667, 0.5523], ["C", 0.6667, 0.5, 0.5523], ["C", 0.8333, 0.8333, 0.5523], ["C", 0.6667, 1.0, 0.5523], ["C", 0.8333, 0.3333, 0.5523], ["C", 0.0, 0.6667, 0.5523], ["C", 0.0, 0.1667, 0.5523], ["Si", 0.1667, 0.5, 0.5092], ["Si", 0.3333, 0.8333, 0.5092], ["Si", 0.1667, 1.0, 0.5092], ["Si", 0.3333, 0.3333, 0.5092], ["Si", 0.5, 0.6667, 0.5092], ["Si", 0.5, 0.1667, 0.5092], ["Si", 0.6667, 0.5, 0.5092], ["Si", 0.8333, 0.8333, 0.5092], ["Si", 0.6667, 1.0, 0.5092], ["Si", 0.8333, 0.3333, 0.5092], ["Si", 0.0, 0.6667, 0.5092], ["Si", 0.0, 0.1667, 0.5092], ["C", 0.1667, 0.6667, 0.4948], ["C", 0.3333, 0.0, 0.4948], ["C", 0.1667, 0.1667, 0.4948], ["C", 0.3333, 0.5, 0.4948], ["C", 0.5, 0.8333, 0.4948], ["C", 0.5, 0.3333, 0.4948], ["C", 0.6667, 0.6667, 0.4948], ["C", 0.8333, 0.0, 0.4948], ["C", 0.6667, 0.1667, 0.4948], ["C", 0.8333, 0.5, 0.4948], ["C", 0.0, 0.8333, 0.4948], ["C", 0.0, 0.3333, 0.4948], ["Si", 0.1667, 0.6667, 0.4519], ["Si", 0.3333, 0.0, 0.4519], ["Si", 0.1667, 0.1667, 0.4519], ["Si", 0.3333, 0.5, 0.4519], ["Si", 0.5, 0.8333, 0.4519], ["Si", 0.5, 0.3333, 0.4519], ["Si", 0.6667, 0.6667, 0.4519], ["Si", 0.8333, 0.0, 0.4519], ["Si", 0.6667, 0.1667, 0.4519], ["Si", 0.8333, 0.5, 0.4519], ["Si", 0.0, 0.8333, 0.4519], ["Si", 0.0, 0.3333, 0.4519], ["C", 1.0, 0.5, 0.4377], ["C", 0.1667, 0.8333, 0.4377], ["C", 0.0, 0.0, 0.4377], ["C", 0.1667, 0.3333, 0.4377], ["C", 0.3333, 0.6667, 0.4377], ["C", 0.3333, 0.1667, 0.4377], ["C", 0.5, 0.5, 0.4377], ["C", 0.6667, 0.8333, 0.4377], ["C", 0.5, 1.0, 0.4377], ["C", 0.6667, 0.3333, 0.4377], ["C", 0.8333, 0.6667, 0.4377], ["C", 0.8333, 0.1667, 0.4377], ["Si", 1.0, 0.5, 0.3946], ["Si", 0.1667, 0.8333, 0.3946], ["Si", 0.0, 0.0, 0.3946], ["Si", 0.1667, 0.3333, 0.3946], ["Si", 0.3333, 0.6667, 0.3946], ["Si", 0.3333, 0.1667, 0.3946], ["Si", 0.5, 0.5, 0.3946], ["Si", 0.6667, 0.8333, 0.3946], ["Si", 0.5, 1.0, 0.3946], ["Si", 0.6667, 0.3333, 0.3946], ["Si", 0.8333, 0.6667, 0.3946], ["Si", 0.8333, 0.1667, 0.3946], ["C", 0.1667, 0.6667, 0.3802], ["C", 0.3333, 0.0, 0.3802], ["C", 0.1667, 0.1667, 0.3802], ["C", 0.3333, 0.5, 0.3802], ["C", 0.5, 0.8333, 0.3802], ["C", 0.5, 0.3333, 0.3802], ["C", 0.6667, 0.6667, 0.3802], ["C", 0.8333, 0.0, 0.3802], ["C", 0.6667, 0.1667, 0.3802], ["C", 0.8333, 0.5, 0.3802], ["C", 0.0, 0.8333, 0.3802], ["C", 0.0, 0.3333, 0.3802], ["H", 0.1667, 0.6667, 0.3559], ["H", 0.3333, 0.0, 0.3559], ["H", 0.1667, 0.1667, 0.3559], ["H", 0.3333, 0.5, 0.3559], ["H", 0.5, 0.8333, 0.3559], ["H", 0.5, 0.3333, 0.3559], ["H", 0.6667, 0.6667, 0.3559], ["H", 0.8333, 0.0, 0.3559], ["H", 0.6667, 0.1667, 0.3559], ["H", 0.8333, 0.5, 0.3559], ["H", 0.0, 0.8333, 0.3559], ["H", 0.0, 0.3333, 0.3559], ["Si", 0.9967, 0.5049, 0.9994], ["Si", 0.1656, 0.8393, 0.0018], ["Si", 0.0015, 0.0071, 0.9996], ["Si", 0.1688, 0.3414, 0.0009], ["Si", 0.3272, 0.6671, 0.9998], ["Si", 0.3354, 0.1712, 0.9995], ["Si", 0.4989, 0.5046, 0.9995], ["Si", 0.6642, 0.8349, 0.9995], ["Si", 0.4964, 0.9996, 0.9996], ["Si", 0.6657, 0.3376, 0.9998], ["Si", 0.8349, 0.6741, 0.0011], ["Si", 0.8356, 0.1714, 0.9991], ["C", 0.1635, 0.6701, 0.0145], ["C", 0.3334, 0.0045, 0.0148], ["C", 0.1678, 0.1719, 0.0138], ["C", 0.3341, 0.505, 0.0145], ["C", 0.4972, 0.8335, 0.0139], ["C", 0.4997, 0.3378, 0.0138], ["C", 0.6661, 0.6694, 0.0144], ["C", 0.8328, 0.0031, 0.0134], ["C", 0.6661, 0.1687, 0.0128], ["C", 0.8316, 0.5046, 0.0144], ["C", 1.0, 0.8403, 0.0147], ["C", 0.9998, 0.3386, 0.0142], ["Si", 0.1661, 0.667, 0.0574], ["Si", 0.3336, 0.001, 0.0575], ["Si", 0.1668, 0.1674, 0.0571], ["Si", 0.3337, 0.5011, 0.0574], ["Si", 0.4995, 0.8331, 0.057], ["Si", 0.5, 0.3342, 0.057], ["Si", 0.6663, 0.6668, 0.0573], ["Si", 0.8333, 0.0005, 0.0569], ["Si", 0.6666, 0.1668, 0.0567], ["Si", 0.8329, 0.5007, 0.0573], ["Si", 0.9999, 0.8347, 0.0577], ["Si", 0.9998, 0.3343, 0.0572], ["C", 0.1667, 0.5, 0.0715], ["C", 0.3333, 0.8333, 0.0715], ["C", 0.1667, 1.0, 0.0715], ["C", 0.3333, 0.3333, 0.0715], ["C", 0.5, 0.6667, 0.0715], ["C", 0.5, 0.1667, 0.0715], ["C", 0.6667, 0.5, 0.0715], ["C", 0.8333, 0.8333, 0.0715], ["C", 0.6667, 1.0, 0.0715], ["C", 0.8333, 0.3333, 0.0715], ["C", 0.0, 0.6667, 0.0715], ["C", 0.0, 0.1667, 0.0715], ["Si", 0.1667, 0.5, 0.1146], ["Si", 0.3333, 0.8333, 0.1146], ["Si", 0.1667, 1.0, 0.1146], ["Si", 0.3333, 0.3333, 0.1146], ["Si", 0.5, 0.6667, 0.1146], ["Si", 0.5, 0.1667, 0.1146], ["Si", 0.6667, 0.5, 0.1146], ["Si", 0.8333, 0.8333, 0.1146], ["Si", 0.6667, 1.0, 0.1146], ["Si", 0.8333, 0.3333, 0.1146], ["Si", 0.0, 0.6667, 0.1146], ["Si", 0.0, 0.1667, 0.1146], ["C", 0.1667, 0.6667, 0.129], ["C", 0.3333, 0.0, 0.129], ["C", 0.1667, 0.1667, 0.129], ["C", 0.3333, 0.5, 0.129], ["C", 0.5, 0.8333, 0.129], ["C", 0.5, 0.3333, 0.129], ["C", 0.6667, 0.6667, 0.129], ["C", 0.8333, 0.0, 0.129], ["C", 0.6667, 0.1667, 0.129], ["C", 0.8333, 0.5, 0.129], ["C", 0.0, 0.8333, 0.129], ["C", 0.0, 0.3333, 0.129], ["Si", 0.1667, 0.6667, 0.172], ["Si", 0.3333, 0.0, 0.172], ["Si", 0.1667, 0.1667, 0.172], ["Si", 0.3333, 0.5, 0.172], ["Si", 0.5, 0.8333, 0.172], ["Si", 0.5, 0.3333, 0.172], ["Si", 0.6667, 0.6667, 0.172], ["Si", 0.8333, 0.0, 0.172], ["Si", 0.6667, 0.1667, 0.172], ["Si", 0.8333, 0.5, 0.172], ["Si", 0.0, 0.8333, 0.172], ["Si", 0.0, 0.3333, 0.172], ["C", 1.0, 0.5, 0.1862], ["C", 0.1667, 0.8333, 0.1862], ["C", 0.0, 0.0, 0.1862], ["C", 0.1667, 0.3333, 0.1862], ["C", 0.3333, 0.6667, 0.1862], ["C", 0.3333, 0.1667, 0.1862], ["C", 0.5, 0.5, 0.1862], ["C", 0.6667, 0.8333, 0.1862], ["C", 0.5, 1.0, 0.1862], ["C", 0.6667, 0.3333, 0.1862], ["C", 0.8333, 0.6667, 0.1862], ["C", 0.8333, 0.1667, 0.1862], ["Si", 1.0, 0.5, 0.2293], ["Si", 0.1667, 0.8333, 0.2293], ["Si", 0.0, 0.0, 0.2293], ["Si", 0.1667, 0.3333, 0.2293], ["Si", 0.3333, 0.6667, 0.2293], ["Si", 0.3333, 0.1667, 0.2293], ["Si", 0.5, 0.5, 0.2293], ["Si", 0.6667, 0.8333, 0.2293], ["Si", 0.5, 1.0, 0.2293], ["Si", 0.6667, 0.3333, 0.2293], ["Si", 0.8333, 0.6667, 0.2293], ["Si", 0.8333, 0.1667, 0.2293], ["C", 0.1667, 0.6667, 0.2436], ["C", 0.3333, 0.0, 0.2436], ["C", 0.1667, 0.1667, 0.2436], ["C", 0.3333, 0.5, 0.2436], ["C", 0.5, 0.8333, 0.2436], ["C", 0.5, 0.3333, 0.2436], ["C", 0.6667, 0.6667, 0.2436], ["C", 0.8333, 0.0, 0.2436], ["C", 0.6667, 0.1667, 0.2436], ["C", 0.8333, 0.5, 0.2436], ["C", 0.0, 0.8333, 0.2436], ["C", 0.0, 0.3333, 0.2436], ["H", 0.1667, 0.6667, 0.268], ["H", 0.3333, 0.0, 0.268], ["H", 0.1667, 0.1667, 0.268], ["H", 0.3333, 0.5, 0.268], ["H", 0.5, 0.8333, 0.268], ["H", 0.5, 0.3333, 0.268], ["H", 0.6667, 0.6667, 0.268], ["H", 0.8333, 0.0, 0.268], ["H", 0.6667, 0.1667, 0.268], ["H", 0.8333, 0.5, 0.268], ["H", 0.0, 0.8333, 0.268], ["H", 0.0, 0.3333, 0.268], ["O", 0.1832, 0.2691, 0.8353], ["Zr", 0.0729, 0.6994, 0.7529], ["O", 0.889, 0.1447, 0.8424], ["O", 0.3021, 0.6558, 0.9626], ["Hf", 0.1171, 0.0462, 0.752], ["O", 0.9702, 0.1309, 0.8926], ["Hf", 0.9435, 0.1133, 0.6932], ["Hf", 0.0123, 0.8541, 0.9314], ["O", 0.5337, 0.3035, 0.8916], ["O", 0.9108, 0.5888, 0.7882], ["O", 0.6531, 0.6722, 0.7109], ["Zr", 0.3675, 0.9153, 0.7017], ["O", 0.3978, 0.0158, 0.9037], ["O", 0.4137, 0.6794, 0.8227], ["O", 0.8571, 0.1787, 0.9618], ["O", 0.6742, 0.371, 0.6627], ["Hf", 0.3196, 0.8424, 0.9351], ["Hf", 0.6219, 0.5082, 0.8714], ["Hf", 0.3435, 0.2483, 0.8206], ["Hf", 0.5099, 0.2561, 0.7499], ["O", 0.5202, 0.8317, 0.7169], ["O", 0.2671, 0.5261, 0.8737], ["O", 0.845, 0.6949, 0.9631], ["O", 0.213, 0.7057, 0.7832], ["Hf", 0.4619, 0.7274, 0.8703], ["O", 0.1596, 0.9088, 0.7232], ["Hf", 0.204, 0.6491, 0.8255], ["Hf", 0.8532, 0.2942, 0.7376], ["O", 0.0993, 0.7585, 0.835], ["O", 0.3322, 0.1805, 0.6611], ["Hf", 0.0772, 0.3274, 0.8637], ["O", 0.4858, 0.4335, 0.8373], ["O", 0.7131, 0.3581, 0.7275], ["Hf", 0.8509, 0.0977, 0.799], ["Hf", 0.7012, 0.8532, 0.7385], ["O", 0.7629, 0.5555, 0.9113], ["O", 0.1607, 0.3275, 0.6609], ["O", 0.1212, 0.7694, 0.9088], ["O", 0.8316, 0.841, 0.9105], ["O", 0.3094, 0.1853, 0.7734], ["O", 0.9025, 0.6511, 0.7159], ["O", 0.3452, 0.1742, 0.9624], ["O", 0.8307, 0.2678, 0.7832], ["O", 0.7618, 0.2495, 0.9063], ["Hf", 0.6684, 0.6737, 0.9363], ["O", 0.8309, 0.9005, 0.8181], ["O", 0.9946, 0.8914, 0.8583], ["O", 0.3183, 0.5026, 0.7069], ["O", 0.8327, 0.672, 0.6615], ["O", 0.8362, 0.1482, 0.6607], ["Hf", 0.9977, 0.8292, 0.6898], ["O", 0.0131, 0.0181, 0.9612], ["O", 0.0418, 0.8662, 0.7784], ["O", 0.1595, 0.025, 0.9075], ["O", 0.1654, 0.8454, 0.6631], ["O", 0.9114, 0.9264, 0.72], ["O", 0.0116, 0.5089, 0.6617], ["O", 0.6593, 0.9335, 0.7818], ["Hf", 0.602, 0.1311, 0.8796], ["O", 0.4958, 0.5012, 0.6614], ["Hf", 0.7855, 0.4001, 0.8128], ["O", 0.2605, 0.3112, 0.9122], ["O", 0.4993, 0.5157, 0.9619], ["O", 0.6703, 0.3439, 0.9625], ["O", 0.4781, 0.9883, 0.6629], ["O", 0.068, 0.3954, 0.9132], ["Hf", 0.14, 0.5191, 0.696], ["O", 0.6759, 0.2417, 0.8427], ["O", 0.0067, 0.3096, 0.7083], ["O", 0.0193, 0.4966, 0.7384], ["O", 0.3947, 0.7333, 0.9129], ["O", 0.3263, 0.8102, 0.8584], ["Hf", 0.3551, 0.1944, 0.9181], ["O", 0.155, 0.1696, 0.7133], ["O", 0.4585, 0.0677, 0.733], ["O", 0.0056, 0.1225, 0.773], ["O", 0.1763, 0.3524, 0.9635], ["O", 0.3255, 0.0926, 0.8467], ["O", 0.4902, 0.3741, 0.7168], ["O", 0.4737, 0.9785, 0.963], ["Hf", 0.703, 0.5101, 0.6967], ["O", 0.7892, 0.0779, 0.7268], ["O", 0.651, 0.725, 0.8543], ["O", 0.9804, 0.5054, 0.9625], ["Hf", 0.4968, 0.6795, 0.6866], ["O", 0.3224, 0.665, 0.6611], ["Zr", 0.9296, 0.7599, 0.8169], ["Hf", 0.1994, 0.9075, 0.8694], ["Hf", 0.0163, 0.201, 0.935], ["O", 0.6616, 0.822, 0.9625], ["O", 0.6536, 0.8257, 0.6596], ["Hf", 0.6146, 0.756, 0.8071], ["O", 0.6319, 0.9511, 0.8742], ["O", 0.1603, 0.8449, 0.9641], ["O", 0.6719, 0.6986, 0.771], ["O", 0.7858, 0.5615, 0.8407], ["O", 0.9904, 0.9897, 0.6613], ["O", 0.5967, 0.3289, 0.7905], ["O", 0.0252, 0.4497, 0.8355], ["Hf", 0.317, 0.321, 0.6889], ["Hf", 0.8209, 0.422, 0.9316], ["O", 0.5177, 0.5875, 0.902], ["Hf", 0.2872, 0.5086, 0.924], ["Hf", 0.8402, 0.9499, 0.8673], ["O", 0.2232, 0.7154, 0.7161]]}, "structure_after_r2scan": {"lattice_angstrom": [[9.228, 5.328, 0.0], [-9.228, 5.328, 0.0], [0.0, 0.0, 43.929]], "sites_fractional": [["Si", 0.9999, 0.4988, 0.6246], ["Si", 0.1671, 0.8343, 0.6245], ["Si", 0.9969, 0.9965, 0.6231], ["Si", 0.1626, 0.33, 0.6232], ["Si", 0.3303, 0.6666, 0.6234], ["Si", 0.3328, 0.1661, 0.6236], ["Si", 0.4988, 0.4971, 0.6229], ["Si", 0.6642, 0.8316, 0.6228], ["Si", 0.4971, 0.9973, 0.6248], ["Si", 0.6672, 0.3365, 0.6256], ["Si", 0.8312, 0.6639, 0.6233], ["Si", 0.8321, 0.1628, 0.6243], ["C", 0.1651, 0.6671, 0.61], ["C", 0.3321, 0.9994, 0.6099], ["C", 0.1642, 0.1641, 0.6096], ["C", 0.3313, 0.4987, 0.6099], ["C", 0.4977, 0.8323, 0.6092], ["C", 0.4998, 0.332, 0.6095], ["C", 0.6653, 0.6642, 0.6093], ["C", 0.8318, 0.9973, 0.609], ["C", 0.6653, 0.1666, 0.6116], ["C", 0.8339, 0.4992, 0.6099], ["C", 0.9991, 0.8312, 0.6099], ["C", 0.9977, 0.3317, 0.6097], ["Si", 0.1663, 0.667, 0.5668], ["Si", 0.3331, 0.9997, 0.5668], ["Si", 0.166, 0.166, 0.5666], ["Si", 0.3329, 0.4998, 0.5666], ["Si", 0.4994, 0.8332, 0.5665], ["Si", 0.5003, 0.333, 0.5666], ["Si", 0.6664, 0.6659, 0.5664], ["Si", 0.8331, 0.9996, 0.5664], ["Si", 0.6663, 0.1668, 0.5675], ["Si", 0.8334, 0.4996, 0.5669], ["Si", 1.0, 0.8328, 0.5666], ["Si", 0.9993, 0.333, 0.5667], ["C", 0.1667, 0.5, 0.5523], ["C", 0.3333, 0.8333, 0.5523], ["C", 0.1667, 1.0, 0.5523], ["C", 0.3333, 0.3333, 0.5523], ["C", 0.5, 0.6667, 0.5523], ["C", 0.5, 0.1667, 0.5523], ["C", 0.6667, 0.5, 0.5523], ["C", 0.8333, 0.8333, 0.5523], ["C", 0.6667, 1.0, 0.5523], ["C", 0.8333, 0.3333, 0.5523], ["C", 0.0, 0.6667, 0.5523], ["C", 0.0, 0.1667, 0.5523], ["Si", 0.1667, 0.5, 0.5092], ["Si", 0.3333, 0.8333, 0.5092], ["Si", 0.1667, 1.0, 0.5092], ["Si", 0.3333, 0.3333, 0.5092], ["Si", 0.5, 0.6667, 0.5092], ["Si", 0.5, 0.1667, 0.5092], ["Si", 0.6667, 0.5, 0.5092], ["Si", 0.8333, 0.8333, 0.5092], ["Si", 0.6667, 1.0, 0.5092], ["Si", 0.8333, 0.3333, 0.5092], ["Si", 0.0, 0.6667, 0.5092], ["Si", 0.0, 0.1667, 0.5092], ["C", 0.1667, 0.6667, 0.4948], ["C", 0.3333, 0.0, 0.4948], ["C", 0.1667, 0.1667, 0.4948], ["C", 0.3333, 0.5, 0.4948], ["C", 0.5, 0.8333, 0.4948], ["C", 0.5, 0.3333, 0.4948], ["C", 0.6667, 0.6667, 0.4948], ["C", 0.8333, 0.0, 0.4948], ["C", 0.6667, 0.1667, 0.4948], ["C", 0.8333, 0.5, 0.4948], ["C", 0.0, 0.8333, 0.4948], ["C", 0.0, 0.3333, 0.4948], ["Si", 0.1667, 0.6667, 0.4519], ["Si", 0.3333, 0.0, 0.4519], ["Si", 0.1667, 0.1667, 0.4519], ["Si", 0.3333, 0.5, 0.4519], ["Si", 0.5, 0.8333, 0.4519], ["Si", 0.5, 0.3333, 0.4519], ["Si", 0.6667, 0.6667, 0.4519], ["Si", 0.8333, 0.0, 0.4519], ["Si", 0.6667, 0.1667, 0.4519], ["Si", 0.8333, 0.5, 0.4519], ["Si", 0.0, 0.8333, 0.4519], ["Si", 0.0, 0.3333, 0.4519], ["C", 1.0, 0.5, 0.4377], ["C", 0.1667, 0.8333, 0.4377], ["C", 0.0, 0.0, 0.4377], ["C", 0.1667, 0.3333, 0.4377], ["C", 0.3333, 0.6667, 0.4377], ["C", 0.3333, 0.1667, 0.4377], ["C", 0.5, 0.5, 0.4377], ["C", 0.6667, 0.8333, 0.4377], ["C", 0.5, 1.0, 0.4377], ["C", 0.6667, 0.3333, 0.4377], ["C", 0.8333, 0.6667, 0.4377], ["C", 0.8333, 0.1667, 0.4377], ["Si", 1.0, 0.5, 0.3946], ["Si", 0.1667, 0.8333, 0.3946], ["Si", 0.0, 0.0, 0.3946], ["Si", 0.1667, 0.3333, 0.3946], ["Si", 0.3333, 0.6667, 0.3946], ["Si", 0.3333, 0.1667, 0.3946], ["Si", 0.5, 0.5, 0.3946], ["Si", 0.6667, 0.8333, 0.3946], ["Si", 0.5, 1.0, 0.3946], ["Si", 0.6667, 0.3333, 0.3946], ["Si", 0.8333, 0.6667, 0.3946], ["Si", 0.8333, 0.1667, 0.3946], ["C", 0.1667, 0.6667, 0.3802], ["C", 0.3333, 0.0, 0.3802], ["C", 0.1667, 0.1667, 0.3802], ["C", 0.3333, 0.5, 0.3802], ["C", 0.5, 0.8333, 0.3802], ["C", 0.5, 0.3333, 0.3802], ["C", 0.6667, 0.6667, 0.3802], ["C", 0.8333, 0.0, 0.3802], ["C", 0.6667, 0.1667, 0.3802], ["C", 0.8333, 0.5, 0.3802], ["C", 0.0, 0.8333, 0.3802], ["C", 0.0, 0.3333, 0.3802], ["H", 0.1667, 0.6667, 0.3559], ["H", 0.3333, 0.0, 0.3559], ["H", 0.1667, 0.1667, 0.3559], ["H", 0.3333, 0.5, 0.3559], ["H", 0.5, 0.8333, 0.3559], ["H", 0.5, 0.3333, 0.3559], ["H", 0.6667, 0.6667, 0.3559], ["H", 0.8333, 0.0, 0.3559], ["H", 0.6667, 0.1667, 0.3559], ["H", 0.8333, 0.5, 0.3559], ["H", 0.0, 0.8333, 0.3559], ["H", 0.0, 0.3333, 0.3559], ["Si", 0.9968, 0.4981, 0.9987], ["Si", 0.169, 0.8358, 0.0016], ["Si", 0.0043, 0.0046, 0.9988], ["Si", 0.1706, 0.3349, 0.0], ["Si", 0.3297, 0.6637, 0.0003], ["Si", 0.3356, 0.1671, 0.0007], ["Si", 0.5014, 0.5039, 0.9995], ["Si", 0.668, 0.8354, 0.9999], ["Si", 0.4974, 0.9974, 0.9995], ["Si", 0.6642, 0.3325, 0.9997], ["Si", 0.8403, 0.6721, 0.0013], ["Si", 0.8353, 0.1676, 0.0001], ["C", 0.1638, 0.6654, 0.014], ["C", 0.335, 0.001, 0.0152], ["C", 0.1687, 0.1682, 0.0141], ["C", 0.3349, 0.5008, 0.0142], ["C", 0.4993, 0.8319, 0.0138], ["C", 0.5009, 0.3364, 0.0138], ["C", 0.6696, 0.6684, 0.014], ["C", 0.8356, 0.0011, 0.0138], ["C", 0.6662, 0.1661, 0.0133], ["C", 0.8324, 0.5, 0.0138], ["C", 0.0039, 0.8386, 0.0146], ["C", 0.0027, 0.3352, 0.0139], ["Si", 0.1657, 0.6659, 0.0572], ["Si", 0.3337, 0.0001, 0.0576], ["Si", 0.1666, 0.1666, 0.0572], ["Si", 0.3336, 0.4999, 0.0573], ["Si", 0.4998, 0.833, 0.057], ["Si", 0.5003, 0.3342, 0.0571], ["Si", 0.6669, 0.6666, 0.0572], ["Si", 0.834, 0.0001, 0.057], ["Si", 0.6662, 0.1662, 0.0569], ["Si", 0.833, 0.4997, 0.0571], ["Si", 0.0008, 0.8349, 0.0575], ["Si", 0.0007, 0.334, 0.057], ["C", 0.1667, 0.5, 0.0715], ["C", 0.3333, 0.8333, 0.0715], ["C", 0.1667, 1.0, 0.0715], ["C", 0.3333, 0.3333, 0.0715], ["C", 0.5, 0.6667, 0.0715], ["C", 0.5, 0.1667, 0.0715], ["C", 0.6667, 0.5, 0.0715], ["C", 0.8333, 0.8333, 0.0715], ["C", 0.6667, 1.0, 0.0715], ["C", 0.8333, 0.3333, 0.0715], ["C", 0.0, 0.6667, 0.0715], ["C", 0.0, 0.1667, 0.0715], ["Si", 0.1667, 0.5, 0.1146], ["Si", 0.3333, 0.8333, 0.1146], ["Si", 0.1667, 1.0, 0.1146], ["Si", 0.3333, 0.3333, 0.1146], ["Si", 0.5, 0.6667, 0.1146], ["Si", 0.5, 0.1667, 0.1146], ["Si", 0.6667, 0.5, 0.1146], ["Si", 0.8333, 0.8333, 0.1146], ["Si", 0.6667, 1.0, 0.1146], ["Si", 0.8333, 0.3333, 0.1146], ["Si", 0.0, 0.6667, 0.1146], ["Si", 0.0, 0.1667, 0.1146], ["C", 0.1667, 0.6667, 0.129], ["C", 0.3333, 0.0, 0.129], ["C", 0.1667, 0.1667, 0.129], ["C", 0.3333, 0.5, 0.129], ["C", 0.5, 0.8333, 0.129], ["C", 0.5, 0.3333, 0.129], ["C", 0.6667, 0.6667, 0.129], ["C", 0.8333, 0.0, 0.129], ["C", 0.6667, 0.1667, 0.129], ["C", 0.8333, 0.5, 0.129], ["C", 0.0, 0.8333, 0.129], ["C", 0.0, 0.3333, 0.129], ["Si", 0.1667, 0.6667, 0.172], ["Si", 0.3333, 0.0, 0.172], ["Si", 0.1667, 0.1667, 0.172], ["Si", 0.3333, 0.5, 0.172], ["Si", 0.5, 0.8333, 0.172], ["Si", 0.5, 0.3333, 0.172], ["Si", 0.6667, 0.6667, 0.172], ["Si", 0.8333, 0.0, 0.172], ["Si", 0.6667, 0.1667, 0.172], ["Si", 0.8333, 0.5, 0.172], ["Si", 0.0, 0.8333, 0.172], ["Si", 0.0, 0.3333, 0.172], ["C", 1.0, 0.5, 0.1862], ["C", 0.1667, 0.8333, 0.1862], ["C", 0.0, 0.0, 0.1862], ["C", 0.1667, 0.3333, 0.1862], ["C", 0.3333, 0.6667, 0.1862], ["C", 0.3333, 0.1667, 0.1862], ["C", 0.5, 0.5, 0.1862], ["C", 0.6667, 0.8333, 0.1862], ["C", 0.5, 1.0, 0.1862], ["C", 0.6667, 0.3333, 0.1862], ["C", 0.8333, 0.6667, 0.1862], ["C", 0.8333, 0.1667, 0.1862], ["Si", 1.0, 0.5, 0.2293], ["Si", 0.1667, 0.8333, 0.2293], ["Si", 0.0, 0.0, 0.2293], ["Si", 0.1667, 0.3333, 0.2293], ["Si", 0.3333, 0.6667, 0.2293], ["Si", 0.3333, 0.1667, 0.2293], ["Si", 0.5, 0.5, 0.2293], ["Si", 0.6667, 0.8333, 0.2293], ["Si", 0.5, 1.0, 0.2293], ["Si", 0.6667, 0.3333, 0.2293], ["Si", 0.8333, 0.6667, 0.2293], ["Si", 0.8333, 0.1667, 0.2293], ["C", 0.1667, 0.6667, 0.2436], ["C", 0.3333, 0.0, 0.2436], ["C", 0.1667, 0.1667, 0.2436], ["C", 0.3333, 0.5, 0.2436], ["C", 0.5, 0.8333, 0.2436], ["C", 0.5, 0.3333, 0.2436], ["C", 0.6667, 0.6667, 0.2436], ["C", 0.8333, 0.0, 0.2436], ["C", 0.6667, 0.1667, 0.2436], ["C", 0.8333, 0.5, 0.2436], ["C", 0.0, 0.8333, 0.2436], ["C", 0.0, 0.3333, 0.2436], ["H", 0.1667, 0.6667, 0.268], ["H", 0.3333, 0.0, 0.268], ["H", 0.1667, 0.1667, 0.268], ["H", 0.3333, 0.5, 0.268], ["H", 0.5, 0.8333, 0.268], ["H", 0.5, 0.3333, 0.268], ["H", 0.6667, 0.6667, 0.268], ["H", 0.8333, 0.0, 0.268], ["H", 0.6667, 0.1667, 0.268], ["H", 0.8333, 0.5, 0.268], ["H", 0.0, 0.8333, 0.268], ["H", 0.0, 0.3333, 0.268], ["O", 0.2519, 0.2649, 0.8356], ["Zr", 0.0727, 0.6882, 0.7522], ["O", 0.9472, 0.1439, 0.8442], ["O", 0.3123, 0.6519, 0.9632], ["Hf", 0.1146, 0.0327, 0.7526], ["O", 0.0233, 0.1195, 0.8952], ["Hf", 0.9414, 0.1056, 0.693], ["Hf", 0.0505, 0.8683, 0.9304], ["O", 0.6159, 0.2884, 0.8984], ["O", 0.9024, 0.5687, 0.7902], ["O", 0.6579, 0.6662, 0.7101], ["Zr", 0.3552, 0.8974, 0.6979], ["O", 0.4439, 0.9992, 0.9016], ["O", 0.4435, 0.6747, 0.8215], ["O", 0.847, 0.1725, 0.9632], ["O", 0.6745, 0.3635, 0.6623], ["Hf", 0.3371, 0.8202, 0.935], ["Hf", 0.6621, 0.5055, 0.8746], ["Hf", 0.3902, 0.2203, 0.8178], ["Hf", 0.5053, 0.2338, 0.7455], ["O", 0.5201, 0.8196, 0.7173], ["O", 0.3349, 0.5041, 0.8741], ["O", 0.8601, 0.6939, 0.9638], ["O", 0.2202, 0.6923, 0.7798], ["Hf", 0.4915, 0.71, 0.8705], ["O", 0.154, 0.8945, 0.7231], ["Hf", 0.2381, 0.6449, 0.8219], ["Hf", 0.8565, 0.2845, 0.7394], ["O", 0.1351, 0.7553, 0.833], ["O", 0.3322, 0.1757, 0.6606], ["Hf", 0.1409, 0.3218, 0.8631], ["O", 0.5683, 0.3724, 0.8391], ["O", 0.7141, 0.3431, 0.7271], ["Hf", 0.8688, 0.1049, 0.8024], ["Hf", 0.7007, 0.848, 0.7384], ["O", 0.7962, 0.5562, 0.9121], ["O", 0.1612, 0.3248, 0.661], ["O", 0.1523, 0.7646, 0.9091], ["O", 0.8592, 0.8403, 0.9111], ["O", 0.3121, 0.1598, 0.7717], ["O", 0.9023, 0.6405, 0.7156], ["O", 0.3441, 0.1644, 0.9641], ["O", 0.8418, 0.2678, 0.7851], ["O", 0.8299, 0.2334, 0.9078], ["Hf", 0.6997, 0.691, 0.9386], ["O", 0.8577, 0.8943, 0.8204], ["O", 0.0283, 0.8776, 0.8613], ["O", 0.3198, 0.4954, 0.7065], ["O", 0.8329, 0.6658, 0.6612], ["O", 0.8405, 0.1483, 0.6608], ["Hf", 0.9938, 0.8208, 0.6899], ["O", 0.0174, 0.0148, 0.9605], ["O", 0.0445, 0.8505, 0.7789], ["O", 0.2166, 0.0264, 0.9081], ["O", 0.1658, 0.8412, 0.6629], ["O", 0.9105, 0.9181, 0.7201], ["O", 0.0117, 0.5017, 0.6617], ["O", 0.685, 0.9367, 0.7835], ["Hf", 0.6553, 0.1194, 0.8811], ["O", 0.4954, 0.4946, 0.6611], ["Hf", 0.7603, 0.3826, 0.8147], ["O", 0.37, 0.3275, 0.9111], ["O", 0.5063, 0.5226, 0.9616], ["O", 0.6574, 0.3274, 0.9618], ["O", 0.4795, 0.9828, 0.6617], ["O", 0.1281, 0.3889, 0.9097], ["Hf", 0.1384, 0.5058, 0.6957], ["O", 0.7202, 0.211, 0.8415], ["O", 0.0125, 0.2986, 0.7102], ["O", 0.0162, 0.4865, 0.7376], ["O", 0.4206, 0.7144, 0.9135], ["O", 0.3491, 0.7832, 0.8593], ["Hf", 0.414, 0.1803, 0.9228], ["O", 0.1571, 0.1565, 0.7135], ["O", 0.4523, 0.0495, 0.7286], ["O", 0.0085, 0.1179, 0.7734], ["O", 0.1791, 0.3348, 0.9622], ["O", 0.3627, 0.062, 0.8428], ["O", 0.491, 0.3647, 0.7156], ["O", 0.4775, 0.9808, 0.9625], ["Hf", 0.7044, 0.5009, 0.6962], ["O", 0.7865, 0.0699, 0.726], ["O", 0.667, 0.6824, 0.8509], ["O", 0.9726, 0.4839, 0.9614], ["Hf", 0.4994, 0.6716, 0.6865], ["O", 0.3259, 0.6648, 0.6613], ["Zr", 0.9544, 0.7461, 0.8199], ["Hf", 0.2383, 0.8929, 0.8693], ["Hf", 0.0036, 0.2049, 0.9338], ["O", 0.6722, 0.8305, 0.9627], ["O", 0.6531, 0.8212, 0.6595], ["Hf", 0.6452, 0.7575, 0.807], ["O", 0.6765, 0.9352, 0.8735], ["O", 0.1722, 0.8393, 0.9639], ["O", 0.6712, 0.6882, 0.7696], ["O", 0.8331, 0.5527, 0.8468], ["O", 0.9906, 0.9841, 0.6612], ["O", 0.5842, 0.2878, 0.7876], ["O", 0.1013, 0.4457, 0.8352], ["Hf", 0.3141, 0.3119, 0.6888], ["Hf", 0.8116, 0.3948, 0.931], ["O", 0.5692, 0.5999, 0.9029], ["Hf", 0.3402, 0.4905, 0.9251], ["Hf", 0.8865, 0.9508, 0.8686], ["O", 0.2184, 0.7022, 0.7149]]}, "definitions": "The barrier for holes is the channel's valence edge less the insulator's, and that for electrons is the insulator's conduction edge less the channel's. By our own rule, the glass's valence edge passes over one filled level for every 20 anions, which in oxides usually puts it 0.2 to 0.7 eV under the highest, and with nitrogen can put it further. Its conduction edge passes over up to as many empty levels that are spread over fewer than ten atoms.", "run_times": ["r²SCAN and HSE06 on the channel's crystal (8 atoms): 8 s on 16 vCPUs (Intel Xeon).", "melt, quench and vibrations of the glass with PET-MAD, 6 runs (99 atoms): 1,699 to 2,197 s each on 4 vCPUs (AMD EPYC).", "r²SCAN relaxation of the glass in the DFT code, 6 runs (99 atoms): 256 to 1,039 s each on 16 vCPUs (AMD EPYC, Intel Xeon).", "levels of the glass in the DFT code, once with HSE06 and twice with dielectric-dependent PBE0, 6 runs (99 atoms): 452 to 1,726 s each on 16 vCPUs (AMD EPYC, Intel Xeon).", "melt and quench of the insulator on the channel with PET-MAD, 10 runs (273 atoms): 716 to 1,701 s each on 16 vCPUs (AMD EPYC, Intel Xeon).", "r²SCAN relaxation of the stack in the DFT code, 10 runs (369 atoms): 267 to 666 s each on 16 vCPUs (AMD EPYC, Intel Xeon)."]}